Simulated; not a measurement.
{"formula": "NaCuScCl5", "space_group": "C2/c", "property": "relaxed structure and formation energy", "method": {"name": "r²SCAN", "program": "dft", "known_error": "On oxides and halides in our tests, it missed measured formation enthalpies by 0.07 eV per atom and volumes by 1% on average. Its competing phases and elements may have used any of our builds. Put on one zero, their energies agreed within 0.13 meV per atom in nine of ten, but about one magnetic run in fifty ended in another state."}, "notes": ["The hull is built from a list of measured and predicted phases of these elements, in the same method. Most of those were relaxed by a learned potential and then loosely by DFT, which in a few left the potential's cell as it was.", "In our tests the cohesive energies of 22 transition metals missed by 0.4 eV per atom on average, and a compound carries its elements' errors in proportion.", "A label such as Cl1 counts that element's sites, in the structure's order.", "The formation energy is relative to bcc Na, fcc Cu, hcp Sc (ferromagnetic in r²SCAN, unlike the real metal; the moments lower that metal by about 40 meV per Sc atom) and Cl₂ molecules.", "Our list of phases has no other structure of this formula, so none was compared.", "r²SCAN binds monovalent Cu in halides too weakly against divalent Cu and the metal, by 0.3 to 0.5 eV for each Cu atom in our tests against measurement. So it makes the real CuCl, CuBr and CuI unstable, and halides with less Cu too stable.", "r²SCAN puts Cu's and Ag's filled d levels too high, so such a compound's gap is typically 1 to 2 eV too narrow, and can close."], "values": {"formation_energy_eV_per_atom": -1.867, "energy_above_hull_meV_per_atom": 35, "cohesive_energy_eV_per_atom": 3.8, "band_gap_eV": 1.69, "gap_is_direct": true, "least_direct_gap_eV": 1.69, "density_g_per_cm3": 2.66, "volume_Å3_per_atom": 24.09, "magnetic_order": "none", "dimensions_of_bonding": 3, "is_polar": false, "nearest_neighbours_Å": {"Cu–Cl": 2.28, "Sc–Cl": 2.48, "Na–Cl": 2.76}, "neighbours": {"Na": "5 Cl (2 at 2.76, 2 at 2.92 and 1 at 3.12 Å)", "Cu": "4 Cl (2 at 2.28 and 2 at 2.31 Å) [CuCl₄ tetrahedron, angles 104 to 117°]", "Sc": "6 Cl (2 at 2.48, 2 at 2.49 and 2 at 2.54 Å) [ScCl₆ octahedron, angles 86 to 94°]", "Cl1": "2 Sc at 2.54 Å (133° apart) and 1 Na at 3.12 Å", "Cl2": "1 Cu at 2.28 Å, 1 Sc at 2.48 Å and 1 Na at 2.76 Å", "Cl3": "1 Cu at 2.31 Å, 1 Sc at 2.49 Å (Cu–Cl–Sc 130°) and 1 Na at 2.92 Å"}, "shortest_distances_of_other_pairs_Å": {"Na–Cu": 3.65}, "lowest_mixture_of_other_formulas": [{"formula": "NaScCl4", "space_group": "Pbcn", "share_of_atoms": 0.75, "formation_energy_eV_per_atom": -2.334, "structure_is_from": "the Materials Project"}, {"formula": "Cu3Cl4", "space_group": "I-42m", "share_of_atoms": 0.219, "formation_energy_eV_per_atom": -0.693, "structure_is_from": "OQMD"}, {"formula": "Cu", "share_of_atoms": 0.031}], "energy_above_that_mixture_meV_per_atom": 35}, "structure": {"cell": {"a": 8.002, "b": 11.24, "c": 9.289, "beta": 112.68}, "sites": [["Na", "4e", 0, 0.3681, 0.25], ["Cu", "4e", 0, 0.6926, 0.25], ["Sc", "4a", 0, 0, 0], ["Cl", "4e", 0, 0.0909, 0.25], ["Cl", "8f", 0.1362, 0.1899, 0.627], ["Cl", "8f", 0.1855, 0.4307, 0.9443]], "relaxed_in": "r²SCAN", "before_relaxation": {"source": "a calculated one from the Alexandria database", "space_group": "C2/c", "cell": {"a": 8.066, "b": 11.4, "c": 9.431, "beta": 113.12}, "sites": [["Na", "4e", 0, 0.3618, 0.25], ["Cu", "4e", 0, 0.6916, 0.25], ["Sc", "4a", 0, 0, 0], ["Cl", "4e", 0, 0.0876, 0.25], ["Cl", "8f", 0.129, 0.191, 0.6229], ["Cl", "8f", 0.1833, 0.4359, 0.9389]]}}, "notes_on_the_results": {"notes": ["DFT reaches this structure both by itself and after a learned potential has taken the relaxation's first steps. No distortion of lower symmetry was looked for, except any that an order of spins or orbitals brings, so the crystal may be unstable against one.", "Through its 5 Cl, Na shares edges with 1 Cu and 2 Sc, and corners with 2 Cu and 2 Sc. Through its 4 Cl, Cu shares an edge with 1 Na, and corners with 2 Na and 4 Sc. Through its 6 Cl, Sc shares edges with 2 Na, and corners with 2 Na, 4 Cu and 2 Sc (Sc–Cl–Sc 133°).", "No moments survive from a start with parallel spins.", "The band gap is direct, at Γ."]}, "run_times": {"relaxation_and_ground_state": ["The learned potential PET-MAD, first guess at the structure, which DFT may not use (16 atoms): 16 s on 4 vCPUs (AMD EPYC).", "r²SCAN single point, 2 runs (16 atoms, 24 k-points, spin-polarised): 23 s each on 4 vCPUs (Intel Xeon).", "r²SCAN single point (16 atoms, 96 k-points): 9 s on 16 vCPUs (Intel Xeon).", "r²SCAN relaxation (16 atoms, 24 k-points, 5 steps): 9 s on 16 vCPUs (Intel Xeon).", "r²SCAN relaxation (16 atoms, 18 k-points, 4 steps): 18 s on 4 vCPUs (Intel Xeon).", "r²SCAN single point with band energies (16 atoms, 24 k-points, bands at 76 k-points): 21 s on 16 vCPUs (Intel Xeon).", "r²SCAN single point with band energies (16 atoms, 24 k-points, bands at 5 k-points): 12 s on 4 vCPUs (Intel Xeon).", "Together these used 17 vCPU-minutes."]}}